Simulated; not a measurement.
{"formula": "YMgIn", "space_group": "P-62m", "property": "vacancy", "of": {"defect": "Y vacancy", "charge": 0}, "method": {"name": "r²SCAN supercell, relaxed in a fixed cell", "program": "dft", "known_error": "In 25 pure metals the vacancy's energy was 0.3 eV from the measured one on average and up to 1.1 eV off; no alloy or metallic compound was checked, and of magnetic compounds only two oxides, whose O vacancies were 0.3 and 0.9 eV too high."}, "notes": ["It is in a supercell of 54 atoms that repeats every 9.3 Å.", "Its cell was run without spin, so no moment was looked for.", "In the compound the chemical potential of Y is at most its element's, and wherever it is lower, the vacancy costs less by as much."], "values": {"formation_energy_with_its_atom_put_in_its_element_eV": 2.92, "the_same_with_no_atom_moved_eV": 2.99, "element_as": "hcp Y (space group P6_3/mmc, ferromagnetic in r²SCAN, unlike the real metal; the moments lower that metal by about 40 meV per Y atom)", "change_of_net_moment_muB": null}, "structure": {"cell": {"a": 7.523, "c": 4.666}, "sites": [["Y", "3f", 0.4341, 0, 0], ["Mg", "3g", 0.7587, 0, 0.5], ["In", "1a", 0, 0, 0], ["In", "2d", "1/3", "2/3", 0.5]], "relaxed_in": "r²SCAN", "starting_structure": "a calculated one from the Materials Project"}, "ground_state": {"method": "r²SCAN", "program": "dft", "energy_above_hull_meV_per_atom": 0, "magnetic_order": "none"}, "notes_on_the_results": {"notes": ["Relaxing moves the nearest atoms: 5 In by 0.02 Å inwards; 6 Mg by up to 0.11 Å inwards; 4 Y by 0.02 Å inwards.", "A learned potential (PET-OMat) gave DFT its first guess, and found no other low minimum by pushing the atoms around this vacancy."]}, "run_times": {"this_property": ["The learned potential PET-OMat, relaxations of a supercell with a vacancy (53 atoms, 1 defect position): 32 s on 16 vCPUs (AMD EPYC).", "r²SCAN relaxation in a fixed cell, 2 runs (12 k-points, 4 steps): 27 s (54 atoms) and 37 s (53 atoms) on 16 vCPUs (AMD EPYC).", "r²SCAN single point, 2 runs (9 atoms): 10 s (72 k-points) and 30 s (1,050 k-points) on 4 vCPUs (AMD EPYC).", "r²SCAN single point, 2 runs (53 atoms): 22 s (12 k-points) and 2.5 min (175 k-points) on 16 vCPUs (AMD EPYC).", "Together these used 74 vCPU-minutes.", "Its runs, timed or not, include those on the perfect crystal, but not any shared ones behind its element's energy."]}}